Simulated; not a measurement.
{"formula": "RbMn3AlO8", "space_group": "Cm", "property": "altermagnetism and spin splitting", "method": {"name": "r²SCAN+U (U = 1.7 eV on Mn)", "program": "dft", "known_error": "Its classing of a given order agreed with a second analysis for all 137 antiferromagnets in our tests, so it is as sure as the calculated order and structure."}, "notes": ["These values belong to the calculated collinear order, which may well not be the real one, and another order would have others.", "The remaining notes are on the crystal's structure and ground state.", "In our tests on oxides, the gap in r²SCAN with a U missed measured ones by 0.5 eV on average, and was about as often too wide as too narrow.", "r²SCAN+U can choose the wrong magnetic order, or give one to a crystal that really has none."], "structure": {"cell": {"a": 13.772, "b": 2.891, "c": 9.746, "beta": 134.85}, "sites": [["Rb", "2a", 0, 0, 0], ["Mn", "2a", 0.1591, 0, 0.8251], ["Mn", "2a", 0.3379, 0, 0.4829], ["Mn", "2a", 0.6681, 0, 0.5143], ["Al", "2a", 0.8519, 0, 0.1877], ["O", "2a", 0.0449, 0, 0.3766], ["O", "2a", 0.2989, 0, 0.6418], ["O", "2a", 0.336, 0, 0.2933], ["O", "2a", 0.346, 0, 0.0506], ["O", "2a", 0.6555, 0, 0.9484], ["O", "2a", 0.6695, 0, 0.7083], ["O", "2a", 0.7058, 0, 0.3582], ["O", "2a", 0.9602, 0, 0.6208]], "relaxed_in": "r²SCAN+U (U = 1.7 eV on Mn)", "starting_structure": "a guess, made by putting other elements into another crystal's structure, and relaxing or resizing it with learned potentials"}, "values": {"is_altermagnet": false, "largest_spin_moment_within_a_sphere_μB": 2.61}, "ground_state": {"method": "r²SCAN+U", "program": "dft", "energy_above_hull_meV_per_atom": 0, "magnetic_order": "antiferromagnetic"}, "notes_on_the_results": {"notes": ["In the calculated order, spins are parallel out to 2.94 Å, and opposed in all of the Mn1–Mn3 pairs at 3.44 Å and in all of the Mn1–Mn2 pairs at 3.46 Å. An element's sites are numbered as they come in the structure. The real crystal's pattern can be another.", "It isn't an altermagnet, since a translation takes one spin's atoms to the other's, which makes the two spins' bands the same at every k-point. None of the orders that were searched is one."]}}